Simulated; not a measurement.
{"formula": "Ag3In(AsO4)2", "space_group": "C2/m", "property": "effective masses", "method": {"name": "r²SCAN without spin–orbit coupling or phonons, as the bare bands' conductivity masses, averaged over each edge's carriers at 300 K", "program": "The DFT code and BoltzTraP2 26.3.1"}, "notes": ["A carrier's mass is the harmonic mean over directions.", "The distance to the next band is the least at one k-point, among the states within 0.1 eV of the edge.", "Spin–orbit coupling on its heavy atoms can change the masses markedly.", "Coordinates of k are in the reciprocal axes of the conventional cell.", "The remaining notes are on the crystal's structure and ground state.", "r²SCAN puts Cu's and Ag's filled d levels too high, so such a compound's gap is typically 0.8 to 1.5 eV too narrow, and can close."], "caution": "Some of these results are doubtful; see the notes after them.", "values": {"electron_mass_mₑ": 0.31, "electron_masses_by_direction_mₑ": {"at 9° from [101]": 0.28, "at 22° from [10−1]": 0.32, "along b": 0.35}, "electron_density_of_states_mass_mₑ": 0.31, "effective_density_of_conduction_states_at_300_K_per_cm3": 4.3e+18, "conduction_bottom_at": "Γ", "distance_to_the_next_conduction_band_eV": 3.44, "hole_mass_mₑ": 4.5, "hole_masses_by_direction_mₑ": {"at 13° from the normal to the ab plane": 2.6, "along b": 5.2, "at 13° from a": 11}, "hole_density_of_states_mass_mₑ": 6.5, "effective_density_of_valence_states_at_300_K_per_cm3": 4.1e+20, "valence_top_at": "near k = (0, 0.53, 0.5)", "distance_to_the_next_valence_band_eV": 0.37}, "structure": {"cell": {"a": 9.048, "b": 5.743, "c": 7.259, "beta": 92.7}, "sites": [["Ag", "2a", 0, 0, 0], ["Ag", "4i", 0.3215, 0, 0.8123], ["In", "2c", 0, 0, 0.5], ["As", "4i", 0.3443, 0, 0.2963], ["O", "4i", 0.2388, 0, 0.4816], ["O", "4i", 0.2386, 0, 0.1002], ["O", "8j", 0.0391, 0.2657, 0.7072]], "relaxed_in": "r²SCAN", "starting_structure": "a calculated one, made by putting other elements into a structure from the Materials Project or the Crystallography Open Database and relaxing it with the learned potential PET-OMat"}, "ground_state": {"method": "r²SCAN", "program": "dft", "energy_above_hull_meV_per_atom": 10, "magnetic_order": "none"}, "notes_on_the_results": {"notes": ["The gap of these bands, 0.84 eV, is well under HSE06's with spin–orbit coupling, 2.00, so a light band's mass is probably too light."], "on_the_method": {"known_error": "We have no test on bands as narrow as its holes', whose masses depend strongly on the functional, and whose real carriers often hop as small polarons."}}, "run_times": {"this_property": ["r²SCAN single point with band energies, 5 runs (14 atoms, 147 k-points): from 8 s (bands at 82 k-points) to 20 s (bands at 320 k-points) on 16 vCPUs (AMD EPYC), summing to 68 s.", "r²SCAN single point with band energies (14 atoms, 147 k-points, bands at 5 k-points): 11 s on 4 vCPUs (AMD EPYC).", "BoltzTraP2, band interpolation and Boltzmann transport (14 atoms, 4 bands, 458 irreducible k-points): 40 s on 4 vCPUs (AMD EPYC).", "Together these used 22 vCPU-minutes."]}}